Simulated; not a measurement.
{"formula": "Ca2ScSbO6", "space_group": "P2_1/c", "property": "point defect", "of": {"defect": "F on O's site", "site": ["O", "4e", 0.1615, 0.0329, 0.2574]}, "method": {"name": "r²SCAN supercell at one k-point, searched from several starting structures in PBEsol, corrected for its size, and set against HSE06's band edges", "program": "VASP 6.6.1, with our DFT code for the band edges and the permittivity, and pydefect 0.10.1 for the correction", "known_error": "Twenty donors' levels were 0.15 eV from measured ones on average, but the seven deeper than 0.1 eV were 0.4 off and the worst 1.4; formation energies were 0.5 eV off for Schottky and Frenkel pairs, nearly all in halides, and a like calculation of neutral oxygen vacancies was 0.8 eV off."}, "notes": ["The remaining notes are on the crystal's structure and ground state.", "The gap in r²SCAN is typically 20 to 30% too narrow, by our tests."], "caution": "Some of these results are doubtful; see the notes after them.", "values": {"host_band_gap_eV": 5.78, "stable_charges": [1, -1], "transition_levels": [{"charges": "+1/-1", "above_valence_band_eV": 4.32, "below_conduction_band_eV": 1.46}], "formation_energy_with_fermi_level_at_valence_band_top_eV": {"+1": -2.29, "0": 2.31, "-1": 6.34}, "formation_energy_with_fermi_level_in_mid_gap_eV": 0.6, "growth_for_these_energies": {"favours_the_defect": "most", "chemical_potentials_from_elements_at_0_K_eV": {"F": -4.04, "O": -2.38}, "in_equilibrium_with": ["elemental Sb", "solid Ca₂Sb₂O₇ from the Materials Project", "solid CaF₂ from the Materials Project", "solid Sc₂O₃ from the Materials Project"]}, "capture_of_a_carrier": {"charge_before": -1, "captures": "hole", "zero_phonon_line_eV": 4.03, "relaxation_energy_eV": 1.33, "mean_phonon_energy_meV": 66, "huang_rhys_factor": 20.0, "classical_barrier_to_nonradiative_capture_eV": 1.38, "emission_peak_if_radiative_eV": 2.7, "emission_width_at_300_K_eV": 0.75}}, "structure": {"cell": {"a": 5.49, "b": 5.643, "c": 9.582, "beta": 124.96}, "sites": [["Ca", "4e", 0.2624, 0.05, 0.7497], ["Sc", "2a", 0, 0, 0], ["Sb", "2d", 0.5, 0, 0.5], ["O", "4e", 0.1615, 0.0329, 0.2574], ["O", "4e", 0.2583, 0.6974, 0.049], ["O", "4e", 0.3582, 0.211, 0.0519]], "relaxed_in": "r²SCAN", "starting_structure": "a calculated one from the Materials Project"}, "ground_state": {"method": "r²SCAN", "program": "our DFT code", "energy_above_hull_meV_per_atom": 0, "magnetic_order": "none"}, "notes_on_the_results": {"notes": ["Charges from +1 to −1 were calculated, in a supercell of 80 atoms whose images lie 11.0 Å apart. There, at one mean-value k-point, away from Γ, VASP relaxed 13 defect structures with PBEsol, and then, with r²SCAN, the best at each charge that the defect held. A relaxation stops, often at its first step in the second functional, once it is predicted to gain under 4 meV more in the first or 8 meV in the second, and that gain is counted. One that runs out of steps may have up to 50 meV left. The size correction (after Kumagai and Oba) uses a static permittivity of 16 to 21 by axis. Of three sites it is on the one that is lowest at a charge of +1, by 0.00 and 0.06 eV in PBEsol. Its other charges were started only there, and on another site its levels may differ.", "Aligned by the mean electrostatic potential, HSE06's valence-band top lies 0.78 eV below r²SCAN's, and its conduction-band bottom 0.46 eV above r²SCAN's, whose gap is 4.54 eV with the supercell's settings. These values leave out spin–orbit coupling, which hardly changes the ground state's gap. Unless it is said below, a deep level stays put while those edges move, so its depth changes by that edge's shift.", "The level (+1/−1) takes more than one electron at once (negative U), and there the charge 0 lies 0.28 eV higher.", "At a charge of +1, it has 1 Sb at 2.17 Å, 1 Sc at 2.21 Å and 2 Ca at 2.38 to 2.50 Å, where O had 1 Sb at 1.99 Å, 1 Sc at 2.10 Å and 2 Ca at 2.34 to 2.43 Å. At a charge of −1, it has 1 Sc at 2.03 Å and 2 Ca at 2.20 to 2.35 Å, where O had 1 Sb at 1.99 Å, 1 Sc at 2.10 Å and 2 Ca at 2.34 to 2.43 Å (of which 1 Sb is now 2.61 Å away), and lies 0.7 Å off the site.", "At a charge of −1 the defect can capture a hole from the valence-band top, which frees 4.03 eV. The atoms then move, by 3.0 amu^½ Å in mass-weighted distance, and give 1.33 eV to phonons, so the emission peaks at 2.70 eV. Of that relaxation, 0.36 eV is the correction for the cell's size, mostly for the ions' polarisation beyond it. The motion and its forces are only those within the cell. By the forces that set off that motion, the phonons' mean energy is 66 meV, and so the Huang–Rhys factor is 20. That makes the band 0.70 eV wide at half its height in the cold, and 0.75 eV at 300 K. The two states' parabolas cross 1.4 eV up, which is the classical barrier to capture without light. Any error in HSE06's gap passes into these energies. This capture is at the level (0/−1), 4.03 eV above the valence-band top and 1.75 eV below the conduction-band bottom. That isn't among the levels above, since the state at a charge of 0 misses being stable by 0.28 eV where it comes nearest. In that state, with one unpaired electron and 33% of the atoms' spin on one Sb, it has 1 Sc at 2.07 Å, 2 Ca at 2.27 to 2.40 Å and 1 Sb at 2.44 Å, where O had 1 Sb at 1.99 Å, 1 Sc at 2.10 Å and 2 Ca at 2.34 to 2.43 Å, and lies 0.4 Å off the site. Stiff modes rule the phonons' mean energy, so the Huang–Rhys factor is a lower bound. The hole is taken from its band's edge, though by this method it first traps itself in this crystal, by 0.64 eV, which would lower the zero-phonon line by as much. In our tests in GaN, this method's emission peaks were 0.15 to 0.9 eV too low.", "F₂ and O₂ are taken as no richer than at 1000 K and 1 bar, and all else is at 0 K. With the Fermi level less than 2.29 eV above the valence-band top its energy is below zero, so it would form until it had pushed the Fermi level back.", "Only the nearest neighbours are listed, so longer bonds may be left out. HSE06 often makes so wide a gap too narrow, by a few tenths of an eV or, in the widest, by over 2 eV, so levels may lie further from one edge or both than is given, and one just inside the true gap may be missed. The edges' error also passes into the formation energies of charged states, and of those with a shallow or localised carrier."]}, "run_times": {"this_property": ["Our DFT code, r²SCAN single point (20 atoms, 36 k-points): 13 s on 4 vCPUs (AMD EPYC).", "Our DFT code, HSE06 single point with band energies (20 atoms, 24 k-points, bands at 1 k-point): 56 s on 16 vCPUs (AMD EPYC).", "Our DFT code, r²SCAN single point with band energies (20 atoms, 72 k-points, bands at 4 k-points): 20 s on 4 vCPUs (AMD EPYC).", "Our DFT code, r²SCAN DFPT Γ-point phonons, permittivity and Born charges with their ground state (20 atoms, 36 k-points, further k-points of its own for the field's response): 42 s on 16 vCPUs (AMD EPYC).", "pydefect, finite-size charge corrections, 13 runs: 2 to 4 s each on 4 vCPUs, summing to 34 s.", "Its runs, timed or not, include those on the perfect crystal, and any on an element, but not those behind its hull of competing phases."]}}